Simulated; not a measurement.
{"formula": "Sr2YSbO6", "space_group": "R-3", "property": "infrared spectrum", "method": {"name": "r²SCAN, from the harmonic vibrations at Γ and the Born charges", "program": "dft", "known_error": "In our tests of r²SCAN on 200 measured infrared and Raman lines of 41 crystals, half of the frequencies were within 1.6% and nine in ten within 7%, soft ones worst, but no intensity was compared with a measurement."}, "notes": ["By symmetry, the optical modes are 4Ag + 4Eg, seen in Raman spectra alone; and 5Au + 5Eu, seen in infrared spectra alone.", "Only a few kinds of bond are examined in naming a mode's motion, so it may also stretch others.", "The lines are at their harmonic, transverse frequencies. Stability away from Γ wasn't calculated. Intensities are areas, averaged over directions and for a mole of the formula as it's written. A relative one has the largest as 100, and is null where symmetry forbids the line. Brackets give the direction of the field that is absorbed. Only the main shares of the kinetic energy are given.", "The values leave out spin–orbit coupling.", "The remaining notes are on the crystal's structure and ground state.", "The gap in r²SCAN is typically 20 to 30% too narrow, by our tests."], "caution": "Some of these results are doubtful; see the notes after them.", "structure": {"cell": {"a": 5.874, "c": 14.157}, "sites": [["Sr", "6c", 0, 0, 0.254], ["Y", "3a", 0, 0, 0], ["Sb", "3b", 0, 0, 0.5], ["O", "18f", 0.0233, 0.4427, 0.2471]], "relaxed_in": "r²SCAN", "starting_structure": "a calculated one from the Alexandria database"}, "values": {"infrared_active_lines": 10, "strongest_line_cm-1": 628, "its_intensity_km_per_mol": 1867, "total_intensity_km_per_mol": 7856, "highest_polar_longitudinal_frequency_cm-1": 733, "lines": [{"frequency_cm-1": 37, "symmetry": "Eg", "relative_intensity": null, "raman_active": true, "kinetic_energy": "O 80%, Sr 20%"}, {"frequency_cm-1": 81, "symmetry": "Au (∥ c)", "relative_intensity": 27, "raman_active": false, "kinetic_energy": "Sr 59%, O 28%"}, {"frequency_cm-1": 93, "symmetry": "Ag", "relative_intensity": null, "raman_active": true, "kinetic_energy": "Sr 98%"}, {"frequency_cm-1": 141, "symmetry": "Eu (⊥ c)", "relative_intensity": 29, "raman_active": false, "kinetic_energy": "Sr 53%, O 28%"}, {"frequency_cm-1": 164, "symmetry": "Eg", "relative_intensity": null, "raman_active": true, "kinetic_energy": "Sr 80%, O 20%"}, {"frequency_cm-1": 224, "symmetry": "Eu (⊥ c)", "relative_intensity": 23, "raman_active": false, "kinetic_energy": "O 56%, Y 34%"}, {"frequency_cm-1": 227, "symmetry": "Au (∥ c)", "relative_intensity": 25, "raman_active": false, "kinetic_energy": "Y 70%, O 25%"}, {"frequency_cm-1": 241, "symmetry": "Ag", "relative_intensity": null, "raman_active": true, "kinetic_energy": "O 100%"}, {"frequency_cm-1": 250, "symmetry": "Eu (⊥ c)", "relative_intensity": 38, "raman_active": false, "kinetic_energy": "O 46%, Y 35%, Sb 17%"}, {"frequency_cm-1": 320, "symmetry": "Au (∥ c)", "relative_intensity": 26, "raman_active": false, "kinetic_energy": "O 54%, Sb 43%"}, {"frequency_cm-1": 330, "symmetry": "Au (∥ c)", "relative_intensity": 0, "raman_active": false, "kinetic_energy": "O 79%, Sb 15%"}, {"frequency_cm-1": 351, "symmetry": "Eu (⊥ c)", "relative_intensity": 97, "raman_active": false, "kinetic_energy": "O 55%, Sb 38%"}, {"frequency_cm-1": 372, "symmetry": "Ag", "relative_intensity": null, "raman_active": true, "kinetic_energy": "O 98%"}, {"frequency_cm-1": 410, "symmetry": "Eg", "relative_intensity": null, "raman_active": true, "kinetic_energy": "O 100%"}, {"frequency_cm-1": 576, "symmetry": "Eg", "relative_intensity": null, "raman_active": true, "kinetic_energy": "O 100%", "motion": "stretches Sb–O"}, {"frequency_cm-1": 611, "symmetry": "Au (∥ c)", "relative_intensity": 56, "raman_active": false, "kinetic_energy": "O 94%", "motion": "stretches Sb–O"}, {"frequency_cm-1": 628, "symmetry": "Eu (⊥ c)", "relative_intensity": 100, "raman_active": false, "kinetic_energy": "O 94%", "motion": "stretches Sb–O"}, {"frequency_cm-1": 757, "symmetry": "Ag", "relative_intensity": null, "raman_active": true, "kinetic_energy": "O 100%", "motion": "stretches Sb–O"}]}, "ground_state": {"method": "r²SCAN", "program": "dft", "energy_above_hull_meV_per_atom": 7, "magnetic_order": "none"}, "notes_on_the_results": {"notes": ["The second strongest line, at 351 cm⁻¹, is 97% as strong as the strongest, so a small error could make them change places.", "The Born charges, as means over directions and each element's atoms, are 2.48 for Sr, 4.07 for Y, 4.83 for Sb and −2.31 for O. A line's dipole needn't follow from the mean Born charges, since their principal values run from −3.24 to −1.77 for O.", "The remaining notes are on the crystal's structure and ground state.", "The crystal lies 7 meV per atom above another structure of this formula, one from the Materials Project in space group P2_1/c."]}, "run_times": {"this_property": ["r²SCAN DFPT Γ-point phonons, permittivity and Born charges with their ground state (10 atoms, 4×4×4 k-mesh, further k-points of its own for the field's response): 20 s on 16 vCPUs (Intel Xeon)."]}}